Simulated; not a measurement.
{"formula": "Tl2Ag2TiSe4", "space_group": "C222", "property": "refractive index and optical absorption", "method": {"name": "r²SCAN+rVV10 by independent particles, moved to HSE06's gap, without excitons, local fields, phonons or spin–orbit coupling", "program": "dft", "known_error": "In our tests on 54 crystals with direct gaps over 1.2 eV, it missed the refractive index measured below the gap by 3% on average, while Abbe numbers were about a quarter too high, and absorption near the edge was often only half the measured."}, "notes": ["If p, d or f levels of Tl form a band edge, spin–orbit coupling mixes them, which can brighten a weak or forbidden transition, though not one that parity forbids.", "The onsets share the error of HSE06's gap. In our tests on nine compounds of Cu with an early transition metal, HSE06 was usually too wide, by 0.3 eV on average, and in two such oxides of Ag it was within 0.25.", "Coordinates of k are in the reciprocal axes of the conventional cell.", "The remaining notes are on the crystal's structure and ground state.", "r²SCAN+rVV10 puts Cu's and Ag's filled d levels too high, so such a compound's gap is typically 0.6 to 1.1 eV too narrow, and can close.", "With spin–orbit coupling a gap in r²SCAN+rVV10 is usually too narrow, so it needn't be nearer the real one than the gap without."], "caution": "Some of these results are doubtful; see the notes after them.", "structure": {"cell": {"a": 6.028, "b": 13.364, "c": 6.006}, "sites": [["Tl", "4k", 0.25, 0.25, 0.2466], ["Ag", "2a", 0, 0, 0], ["Ag", "2c", 0.5, 0, 0.5], ["Ti", "2b", 0, 0.5, 0], ["Se", "8l", 0.2233, 0.3868, 0.7774]], "relaxed_in": "r²SCAN+rVV10", "starting_structure": "a guess, made by putting other elements into another crystal's structure, and relaxing or resizing it with learned potentials"}, "values": {"refractive_index_at_long_wavelengths": 2.85, "electronic_permittivity": 8.13, "refractive_index_at_589_nm": 3.38, "refractive_index_at_589_nm_by_polarisation": {"along a": 3.33, "along b": 3.54, "along c": 3.27}, "birefringence_at_long_wavelengths": 0.09, "birefringence_at_589_nm": 0.275, "abbe_number": null, "onset_of_direct_absorption_at_1_per_μm_eV": 2.29, "onset_above_band_gap_eV": 0.38, "onset_of_direct_absorption_at_10_per_μm_eV": 2.43, "direct_absorption_at_589_nm_per_μm": 0, "efficiency_of_an_ideal_solar_cell_0.5_μm_thick_by_direct_absorption_percent": 13.5}, "ground_state": {"method": "r²SCAN+rVV10", "program": "dft", "energy_above_hull_meV_per_atom": 0, "magnetic_order": "none"}, "notes_on_the_results": {"notes": ["Every transition is moved up by 0.45 eV, which makes the least direct gap 2.26 eV, as in HSE06. The band gap in HSE06 is 1.92 eV, and without phonons nothing is absorbed between the two.", "The transition across r²SCAN+rVV10's least direct gap, at the zone-boundary point k = (0, 0, 0.5), is forbidden or nearly so: its Kane energy 2|p|²/m is under 0.01 eV. The first transition at that point whose mean Kane energy is 1 eV or more lies 1.78 eV higher.", "The polarisations' onsets lie close together: their spread, from where one reaches 1 per μm to where all do, is 0.04 eV.", "Up to 9 eV, the mean ε₂, smoothed by 0.1 eV, has peaks of 10 at 3.4 eV and 10 at 4.6 eV.", "The mean index rises by 0.5011 from 656 to 486 nm, for an Abbe number of 4.8, which doesn't count, since the crystal absorbs at or near those wavelengths.", "Sunlight (AM1.5G) offers 16.6 mA/cm² above the band gap of 1.92 eV, of which a film 500 nm thick on a mirror, with no reflection at its front, absorbs 9.2 by direct transitions. With only the radiative loss of a perfect absorber with that gap, a film's efficiency would be 13.5%. With so indirect a gap a real film also absorbs with a phonon's help, as silicon does, and could be far more efficient.", "Spin–orbit coupling, which is left out, narrows the least direct gap by 0.12 eV, and may move the onsets by as much."]}, "run_times": {"this_property": ["HSE06 single point with band energies (9 atoms, 90 k-points, bands at 7 k-points): 58 s on 16 vCPUs (Intel Xeon).", "r²SCAN+rVV10 single point with independent-particle optics (9 atoms, 96 k-points, 48-point k-mesh for the optics, 119 bands, k·p interpolation between the k-points): 2.1 min on 4 vCPUs (Intel Xeon).", "r²SCAN+rVV10 single point with independent-particle optics (9 atoms, 96 k-points, 1 k-point for the optics, 22 empty bands): 94 s on 4 vCPUs (Intel Xeon).", "Together these used 30 vCPU-minutes."]}}